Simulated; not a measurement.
{"material": "Pt₃Sn(111) on TiO₂(101) (anatase structure)", "family": "metal films on oxides and halides", "design": {"metal": "Pt3Sn(111)", "substrate": "anatase(101)"}, "interface": "Pt₃Sn(111) on TiO₂(101) (anatase structure)", "metal_structure": "L1₂", "model": "A clean film on a clean face, at 0 K. It is strained to a common cell with at least six of its atoms to a layer, and never to a smaller one or a multiple of that, even where the two lattices match, so it usually meets the face at many different sites. The work of adhesion is the work to part them, or twice the metal's surface energy if that is less. The contact angle follows from it by the Young–Dupré equation.", "method": "r²SCAN+rVV10 with PAW at 450 eV, in the DFT code. The learned potential PET-MAD searched for the face's reconstruction and the film's placing, and DFT relaxed the lowest that it found, with the ceramic's lower half held and the film's outer layers rigid. There is no dipole correction. Each material's crystal and surface energy, and an insulator's band edges, were calculated once beforehand, and aren't among this design's timed runs.", "check_against_measurements": {"summary": "The work of adhesion was compared with published wetting, mostly read at second hand (Harding 1970, Ogino 1973, Li 1992, Gladkikh 2015, and others). Nearly all is of liquid drops, whose works were divided by 0.78, the median ratio of the liquids' measured tensions to the calculated surface energies. On 46 pairs, changes were 0.73 J/m² off, against 0.84 for predicting none, but changes of substrate alone were no better than predicting none, and Fe, Co and Ni on silica came out about 1 J/m² too low. So the least change is supported only for a change of metal. A single contact angle, fitted to all pairs, does better, at 0.60. Pairs that reacted in the laboratory were left out, though some are allowed here, such as Ti on MgO. The angle was not scored, and the height and the barrier are unchecked. Three pairs that were found later, on Y₂O₃ and BaTiO₃, were missed by 0.4 to 0.6 J/m², and leave those figures nearly as they are. Only 16 of the listed crystals were compared, so the rest are unchecked, as are films of Sb, Bi and compounds.", "properties": {"work of adhesion": {"bar": "missed, with an error in a change of 0.73 J/m² where at most 0.45 was allowed, and 73% of signs right where 80% were needed", "least_change_taken_as_resolved": "0.8 J/m²"}}, "failed": {"a work of adhesion's change between two substrates": "an error in a change of 0.68 J/m², against a bar of 0.45 and 0.60 for predicting no change"}}, "warnings": ["A barrier below about 1 eV may be no barrier at all, since r²SCAN's Fermi level stops near its own conduction edge, which lies up to 0.8 eV below HSE06's.", "There is no Hubbard U, and no spin unless the metal is a magnet, so electrons that pass to the oxide's cations are poorly described.", "The film is perfectly ordered, and none of its elements is let gather at a face. Its contact angle is only formal."], "work_of_adhesion_J_per_m2": 0.87, "work_to_part_J_per_m2": 0.87, "work_to_part_before_sides_relax_J_per_m2": 1.43, "work_to_part_by_PET_MAD_J_per_m2": 0.34, "given_back_as_sides_relax_J_per_m2": {"film": 0.08, "ceramic": 0.48}, "contact_angle_degrees": 119, "metal_surface_energy_J_per_m2": 1.71, "ceramic_surface_energy_mean_of_both_faces_J_per_m2": 0.91, "first_layer_above_highest_ceramic_atom_angstrom": 2.04, "first_layer_to_nearest_ceramic_atom": {"Pt–O": {"least_angstrom": 2.08, "mean_angstrom": 2.77, "film_atoms": 12, "film_atoms_near_the_least": 3, "near_means_within_angstrom": 0.35}, "Pt–Ti": {"least_angstrom": 2.72, "mean_angstrom": 3.22, "film_atoms": 12, "film_atoms_near_the_least": 4, "near_means_within_angstrom": 0.35}, "Sn–O": {"least_angstrom": 2.1, "mean_angstrom": 2.35, "film_atoms": 4, "film_atoms_near_the_least": 3, "near_means_within_angstrom": 0.35}, "Sn–Ti": {"least_angstrom": 3.52, "mean_angstrom": 3.62, "film_atoms": 4, "film_atoms_near_the_least": 3, "near_means_within_angstrom": 0.35}}, "in_the_top_angstrom_of_a_cell_of_the_bare_face": "2 O and 1 Ti", "area_angstrom2": 116.1, "film_principal_strains": [0.0435, -0.0012], "angle_as_laid_between_film_shortest_in_plane_bond_and_face_shortest_repeat_degrees": 0.0, "k_mesh": [3, 2, 1], "electron_barrier_with_HSE06_edges_eV": 0.43, "ceramic_HSE06_gap_on_its_mesh_eV": 3.67, "barrier_range_over_the_middle_atoms_eV": 0.28, "barrier_definition": "The bulk's HSE06 conduction edge, lined up on the electrostatic potential at the slab's middle atoms, less the slab's r²SCAN+rVV10 Fermi level. The range is the span of those atoms' line-ups. That span is between single sites of a thin, relaxed slab, and isn't the mean's error. In 173 test designs the innermost atoms alone moved the mean by at most about 0.25 eV.", "bulk_HSE06_and_r2SCAN_edges_seconds_on_16_CPUs": 140, "crystals": ["Pt₃Sn is indexed in Pm-3m, with a = 4.010 Å, as DFT relaxed it. It started from the Crystallography Open Database's entry 1523555, which PET-MAD relaxed first."], "structure_relaxed_by_PET_MAD": {"cell_angstrom": [[-9.616, 3.543, 0.0], [-3.916, -10.629, 0.0], [0.0, 0.0, 29.295]], "elements": ["O", "O", "O", "O", "O", "O", "Ti", "Ti", "Ti", "Ti", "Ti", "Ti", "O", "O", "O", "O", "O", "O", "O", "O", "O", "O", "O", "O", "Ti", "Ti", "Ti", "Ti", "Ti", "Ti", "O", "O", "O", "O", "O", "O", "O", "O", "O", "O", "O", "O", "Ti", "Ti", "Ti", "Ti", "Ti", "Ti", "O", "O", "O", "O", "O", "O", "O", "O", "O", "O", "O", "O", "Ti", "Ti", "Ti", "Ti", "Ti", "Ti", "O", "O", "O", "O", "O", "O", "O", "O", "O", "O", "O", "O", "Ti", "Ti", "Ti", "Ti", "Ti", "Ti", "O", "O", "O", "O", "O", "O", "O", "O", "O", "O", "O", "O", "Ti", "Ti", "Ti", "Ti", "Ti", "Ti", "O", "O", "O", "O", "O", "O", "Pt", "Pt", "Pt", "Pt", "Pt", "Pt", "Pt", "Pt", "Pt", "Pt", "Pt", "Pt", "Sn", "Sn", "Sn", "Sn", "Pt", "Pt", "Pt", "Pt", "Pt", "Pt", "Pt", "Pt", "Pt", "Pt", "Pt", "Pt", "Sn", "Sn", "Sn", "Sn", "Pt", "Pt", "Pt", "Pt", "Pt", "Pt", "Pt", "Pt", "Pt", "Pt", "Pt", "Pt", "Sn", "Sn", "Sn", "Sn", "Pt", "Pt", "Pt", "Pt", "Pt", "Pt", "Pt", "Pt", "Pt", "Pt", "Pt", "Pt", "Sn", "Sn", "Sn", "Sn"], "positions_angstrom": [[-2.607, -5.076, 5.5], [-8.068, -5.076, 5.5], [-1.302, -1.533, 5.5], [-6.762, -1.533, 5.5], [-3.912, -8.618, 5.5], [-5.457, 2.01, 5.5], [-4.117, -4.518, 6.312], [-9.578, -4.518, 6.312], [-2.812, -0.976, 6.312], [-8.272, -0.976, 6.312], [-5.422, -8.061, 6.312], [-10.883, -8.061, 6.312], [-5.259, -6.11, 6.119], [-10.72, -6.11, 6.119], [-3.954, -2.567, 6.119], [-9.415, -2.567, 6.119], [-6.564, -9.653, 6.119], [-8.109, 0.976, 6.119], [-5.957, -3.84, 6.902], [-11.418, -3.84, 6.902], [-4.652, -0.298, 6.902], [-10.113, -0.298, 6.902], [-7.262, -7.383, 6.902], [-12.723, -7.383, 6.902], [-6.956, -5.484, 6.95], [-12.417, -5.484, 6.95], [-5.651, -1.941, 6.95], [-11.112, -1.941, 6.95], [-8.262, -9.027, 6.95], [-9.806, 1.602, 6.95], [-3.273, -4.829, 7.853], [-8.734, -4.829, 7.853], [-1.968, -1.286, 7.853], [-7.429, -1.286, 7.853], [-4.579, -8.372, 7.853], [-10.04, -8.372, 7.853], [-6.627, -5.606, 8.957], [-12.087, -5.606, 8.957], [-5.321, -2.063, 8.957], [-10.782, -2.063, 8.957], [-4.016, 1.48, 8.957], [-9.477, 1.48, 8.957], [-2.85, -4.986, 9.723], [-8.311, -4.986, 9.723], [-1.545, -1.443, 9.723], [-7.006, -1.443, 9.723], [-4.156, -8.528, 9.723], [-5.701, 2.1, 9.723], [-3.851, -6.629, 9.87], [-9.312, -6.629, 9.87], [-2.546, -3.086, 9.87], [-8.007, -3.086, 9.87], [-1.241, 0.457, 9.87], [-6.702, 0.457, 9.87], [-4.598, -4.34, 10.418], [-10.063, -4.345, 10.437], [-3.298, -0.798, 10.432], [-8.755, -0.792, 10.428], [-5.908, -7.88, 10.434], [-7.454, 2.746, 10.422], [-5.618, -5.979, 10.511], [-11.094, -5.981, 10.532], [-4.315, -2.435, 10.511], [-9.766, -2.439, 10.482], [-3.014, 1.109, 10.514], [-8.478, 1.117, 10.528], [-7.305, -5.358, 11.321], [-12.77, -5.367, 11.33], [-5.998, -1.816, 11.323], [-11.445, -1.815, 11.312], [-8.601, -8.903, 11.325], [-10.15, 1.741, 11.333], [-5.236, -6.085, 12.478], [-10.731, -6.162, 12.511], [-3.944, -2.591, 12.484], [-9.361, -2.573, 12.435], [-6.534, -9.666, 12.483], [-8.081, 1.01, 12.507], [-7.008, -5.486, 13.241], [-12.434, -5.468, 13.285], [-5.678, -1.91, 13.248], [-11.202, -1.904, 13.22], [-8.347, -8.991, 13.268], [-9.827, 1.613, 13.286], [-6.672, -3.575, 13.38], [-12.212, -3.54, 13.296], [-5.44, -0.003, 13.329], [-10.898, -0.006, 13.316], [-8.066, -7.089, 13.328], [-13.424, -7.119, 13.462], [-3.264, -4.828, 14.042], [-8.684, -4.822, 14.128], [-1.928, -1.289, 14.148], [-7.388, -1.321, 14.138], [-4.546, -8.385, 14.141], [-6.127, 2.258, 14.122], [-4.33, -6.464, 14.046], [-9.805, -6.418, 14.114], [-3.014, -2.896, 14.056], [-8.48, -2.905, 13.966], [-1.745, 0.65, 14.051], [-7.2, 0.623, 14.102], [-6.048, -6.029, 14.784], [-11.348, -5.598, 14.826], [-4.606, -2.133, 14.8], [-10.118, -2.319, 14.742], [-7.276, -9.375, 14.798], [-8.89, 1.041, 14.83], [-19.104, -3.515, 16.947], [-17.206, -13.304, 16.905], [-21.064, -8.881, 16.935], [-15.345, -7.947, 16.955], [-19.958, -6.246, 16.946], [-14.184, -5.353, 16.955], [-21.916, -11.535, 16.961], [-16.149, -10.627, 16.92], [-17.134, -5.569, 16.894], [-11.328, -4.744, 16.897], [-18.971, -11.037, 17.13], [-13.324, -10.116, 16.906], [-12.316, -7.476, 16.98], [-16.141, -2.993, 16.839], [-14.331, -12.756, 16.839], [-18.147, -8.367, 16.83], [-12.617, -5.865, 19.245], [-20.4, -12.075, 19.262], [-14.521, -11.162, 19.208], [-18.359, -6.732, 19.235], [-13.637, -8.496, 19.224], [-17.431, -4.108, 19.223], [-15.533, -13.859, 19.193], [-19.43, -9.337, 19.238], [-10.743, -8.113, 19.242], [-14.568, -3.644, 19.217], [-12.69, -13.406, 19.217], [-16.554, -9.004, 19.233], [-15.547, -6.305, 19.127], [-9.758, -5.428, 19.144], [-17.412, -11.666, 19.207], [-11.711, -10.738, 19.131], [-12.039, -9.104, 21.48], [-15.868, -4.676, 21.48], [-13.997, -14.418, 21.48], [-17.826, -9.99, 21.48], [-11.06, -6.447, 21.48], [-18.805, -12.647, 21.48], [-13.018, -11.761, 21.48], [-16.847, -7.333, 21.48], [-13.953, -6.89, 21.48], [-17.783, -2.461, 21.48], [-15.911, -12.204, 21.48], [-19.74, -7.776, 21.48], [-18.762, -5.118, 21.48], [-12.974, -4.233, 21.48], [-20.719, -10.433, 21.48], [-14.932, -9.547, 21.48], [-19.073, -3.495, 23.795], [-17.202, -13.238, 23.795], [-21.031, -8.809, 23.795], [-15.244, -7.923, 23.795], [-20.052, -6.152, 23.795], [-14.265, -5.266, 23.795], [-22.01, -11.466, 23.795], [-16.223, -10.58, 23.795], [-17.159, -5.709, 23.795], [-11.372, -4.823, 23.795], [-19.117, -11.023, 23.795], [-13.33, -10.138, 23.795], [-12.351, -7.48, 23.795], [-16.18, -3.052, 23.795], [-14.308, -12.795, 23.795], [-18.138, -8.366, 23.795]]}, "structure_relaxed_by_DFT": {"cell_angstrom": [[-9.616, 3.543, 0.0], [-3.916, -10.629, 0.0], [0.0, 0.0, 29.295]], "elements": ["O", "O", "O", "O", "O", "O", "Ti", "Ti", "Ti", "Ti", "Ti", "Ti", "O", "O", "O", "O", "O", "O", "O", "O", "O", "O", "O", "O", "Ti", "Ti", "Ti", "Ti", "Ti", "Ti", "O", "O", "O", "O", "O", "O", "O", "O", "O", "O", "O", "O", "Ti", "Ti", "Ti", "Ti", "Ti", "Ti", "O", "O", "O", "O", "O", "O", "O", "O", "O", "O", "O", "O", "Ti", "Ti", "Ti", "Ti", "Ti", "Ti", "O", "O", "O", "O", "O", "O", "O", "O", "O", "O", "O", "O", "Ti", "Ti", "Ti", "Ti", "Ti", "Ti", "O", "O", "O", "O", "O", "O", "O", "O", "O", "O", "O", "O", "Ti", "Ti", "Ti", "Ti", "Ti", "Ti", "O", "O", "O", "O", "O", "O", "Pt", "Pt", "Pt", "Pt", "Pt", "Pt", "Pt", "Pt", "Pt", "Pt", "Pt", "Pt", "Sn", "Sn", "Sn", "Sn", "Pt", "Pt", "Pt", "Pt", "Pt", "Pt", "Pt", "Pt", "Pt", "Pt", "Pt", "Pt", "Sn", "Sn", "Sn", "Sn", "Pt", "Pt", "Pt", "Pt", "Pt", "Pt", "Pt", "Pt", "Pt", "Pt", "Pt", "Pt", "Sn", "Sn", "Sn", "Sn", "Pt", "Pt", "Pt", "Pt", "Pt", "Pt", "Pt", "Pt", "Pt", "Pt", "Pt", "Pt", "Sn", "Sn", "Sn", "Sn"], "positions_angstrom": [[-2.607, -5.076, 5.5], [-8.068, -5.076, 5.5], [-1.302, -1.533, 5.5], [-6.762, -1.533, 5.5], [-3.912, -8.618, 5.5], [-5.457, 2.01, 5.5], [-4.117, -4.518, 6.312], [-9.578, -4.518, 6.312], [-2.812, -0.976, 6.312], [-8.272, -0.976, 6.312], [-5.422, -8.061, 6.312], [-10.883, -8.061, 6.312], [-5.259, -6.11, 6.119], [-10.72, -6.11, 6.119], [-3.954, -2.567, 6.119], [-9.415, -2.567, 6.119], [-6.564, -9.653, 6.119], [-8.109, 0.976, 6.119], [-5.957, -3.84, 6.902], [-11.418, -3.84, 6.902], [-4.652, -0.298, 6.902], [-10.113, -0.298, 6.902], [-7.262, -7.383, 6.902], [-12.723, -7.383, 6.902], [-6.956, -5.484, 6.95], [-12.417, -5.484, 6.95], [-5.651, -1.941, 6.95], [-11.112, -1.941, 6.95], [-8.262, -9.027, 6.95], [-9.806, 1.602, 6.95], [-3.273, -4.829, 7.853], [-8.734, -4.829, 7.853], [-1.968, -1.286, 7.853], [-7.429, -1.286, 7.853], [-4.579, -8.372, 7.853], [-10.04, -8.372, 7.853], [-6.627, -5.606, 8.957], [-12.087, -5.606, 8.957], [-5.321, -2.063, 8.957], [-10.782, -2.063, 8.957], [-4.016, 1.48, 8.957], [-9.477, 1.48, 8.957], [-2.85, -4.986, 9.723], [-8.311, -4.986, 9.723], [-1.545, -1.443, 9.723], [-7.006, -1.443, 9.723], [-4.156, -8.528, 9.723], [-5.701, 2.1, 9.723], [-3.851, -6.629, 9.87], [-9.312, -6.629, 9.87], [-2.546, -3.086, 9.87], [-8.007, -3.086, 9.87], [-1.241, 0.457, 9.87], [-6.702, 0.457, 9.87], [-4.599, -4.34, 10.414], [-10.069, -4.343, 10.426], [-3.3, -0.798, 10.433], [-8.761, -0.79, 10.422], [-5.91, -7.88, 10.43], [-7.453, 2.746, 10.426], [-5.611, -5.977, 10.561], [-11.084, -5.982, 10.576], [-4.308, -2.438, 10.57], [-9.755, -2.441, 10.49], [-3.002, 1.106, 10.527], [-8.468, 1.114, 10.574], [-7.331, -5.357, 11.313], [-12.786, -5.348, 11.324], [-6.016, -1.789, 11.314], [-11.447, -1.808, 11.293], [-8.612, -8.892, 11.314], [-10.173, 1.749, 11.325], [-5.271, -6.061, 12.482], [-10.757, -6.135, 12.513], [-3.993, -2.596, 12.498], [-9.367, -2.58, 12.41], [-6.558, -9.651, 12.461], [-8.125, 1.012, 12.509], [-7.009, -5.475, 13.232], [-12.441, -5.455, 13.266], [-5.681, -1.902, 13.233], [-11.235, -1.885, 13.188], [-8.393, -8.967, 13.236], [-9.837, 1.618, 13.263], [-6.694, -3.561, 13.37], [-12.238, -3.53, 13.302], [-5.493, 0.024, 13.321], [-10.933, 0.021, 13.32], [-8.113, -7.065, 13.323], [-13.447, -7.106, 13.453], [-3.295, -4.816, 13.93], [-8.683, -4.801, 14.177], [-1.941, -1.265, 14.158], [-7.403, -1.326, 14.177], [-4.562, -8.383, 14.144], [-6.17, 2.279, 14.048], [-4.313, -6.454, 14.108], [-9.792, -6.416, 14.171], [-3.0, -2.905, 14.142], [-8.486, -2.899, 13.938], [-1.751, 0.659, 14.016], [-7.191, 0.62, 14.161], [-6.102, -6.073, 14.759], [-11.373, -5.562, 14.813], [-4.614, -2.017, 14.773], [-10.138, -2.285, 14.688], [-7.297, -9.36, 14.751], [-8.931, 1.04, 14.815], [-19.113, -3.512, 16.848], [-17.219, -13.297, 16.796], [-21.108, -8.862, 16.89], [-15.371, -7.919, 16.912], [-20.04, -6.233, 16.854], [-14.275, -5.344, 16.931], [-21.974, -11.522, 16.913], [-16.194, -10.595, 16.772], [-17.233, -5.62, 16.798], [-11.402, -4.741, 16.825], [-18.958, -11.071, 17.031], [-13.404, -10.09, 16.826], [-12.352, -7.468, 16.91], [-16.211, -3.014, 16.787], [-14.41, -12.746, 16.753], [-18.227, -8.373, 16.782], [-12.589, -5.856, 19.148], [-20.386, -12.08, 19.165], [-14.521, -11.185, 19.104], [-18.348, -6.747, 19.124], [-13.636, -8.513, 19.139], [-17.427, -4.114, 19.125], [-15.532, -13.851, 19.104], [-19.44, -9.347, 19.136], [-10.707, -8.135, 19.152], [-14.553, -3.652, 19.126], [-12.702, -13.428, 19.119], [-16.547, -9.044, 19.13], [-15.555, -6.316, 19.102], [-9.755, -5.452, 19.098], [-17.42, -11.668, 19.148], [-11.72, -10.74, 19.093], [-12.009, -9.126, 21.383], [-15.838, -4.698, 21.383], [-13.966, -14.441, 21.383], [-17.796, -10.012, 21.383], [-11.03, -6.469, 21.383], [-18.775, -12.669, 21.383], [-12.988, -11.784, 21.383], [-16.817, -7.355, 21.383], [-13.923, -6.912, 21.383], [-17.752, -2.484, 21.383], [-15.881, -12.226, 21.383], [-19.71, -7.798, 21.383], [-18.731, -5.141, 21.383], [-12.944, -4.255, 21.383], [-20.689, -10.455, 21.383], [-14.902, -9.569, 21.383], [-19.043, -3.517, 23.698], [-17.172, -13.26, 23.698], [-21.001, -8.831, 23.698], [-15.214, -7.946, 23.698], [-20.022, -6.174, 23.698], [-14.235, -5.288, 23.698], [-21.98, -11.488, 23.698], [-16.193, -10.603, 23.698], [-17.129, -5.731, 23.698], [-11.342, -4.846, 23.698], [-19.086, -11.046, 23.698], [-13.299, -10.16, 23.698], [-12.32, -7.503, 23.698], [-16.15, -3.074, 23.698], [-14.278, -12.817, 23.698], [-18.108, -8.388, 23.698]]}, "run_times": ["search of a film's placings with PET-MAD (172 atoms): 122 s on 16 vCPUs (AMD EPYC).", "r²SCAN+rVV10 relaxation of a slab, 5 runs (64 to 172 atoms): 121 to 541 s each on 16 vCPUs (AMD EPYC, Intel Xeon).", "r²SCAN+rVV10 levels of a slab (172 atoms): 147 s on 16 vCPUs (Intel Xeon)."]}